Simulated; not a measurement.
{"formula": "Zn3GaAlSe6", "space_group": "R3", "property": "point defect", "of": {"defect": "Mg on Ga's site"}, "method": {"name": "HSE06 supercell at one k-point, with the atoms held where r²SCAN left them after a search in PBEsol, and corrected for its size", "program": "VASP 6.6.1, with our DFT code for the band gap and the permittivities, and pydefect 0.10.1 for the correction", "known_error": "Only two deep acceptors' levels were checked, which were 0.06 and 0.13 eV deeper than measured; it binds localised holes less deeply than our study in r²SCAN, by up to 2 eV in the widest gaps."}, "notes": ["Charges from +1 to −1 were calculated, in a supercell of 55 atoms whose images lie 10.2 Å apart. There, at one mean-value k-point, away from Γ, VASP relaxed ten defect structures with PBEsol, and then, with r²SCAN, the best at each charge that the defect held. A relaxation stops, often at its first step in the second functional, once it is predicted to gain under 4 meV more in the first or 8 meV in the second, and that gain is counted. One that runs out of steps may have up to 50 meV left. The size correction (after Kumagai and Oba) uses a static permittivity of 9.0 to 9.7 by axis.", "Only the nearest neighbours are listed, so longer bonds may be left out.", "The remaining notes are on the crystal's structure and ground state.", "The gap in r²SCAN is typically 20 to 30% too narrow, by our tests."], "caution": "Some of these results are doubtful; see the notes after them.", "structure": {"cell": {"a": 6.867, "c": 19.354}, "sites": [["Zn", "9b", 0.0057, 0.3154, 0], ["Ga", "3a", 0, 0, 0.1647], ["Al", "3a", 0, 0, 0.5006], ["Se", "3a", 0, 0, 0.2907], ["Se", "3a", 0, 0, 0.6261], ["Se", "3a", 0, 0, 0.9478], ["Se", "9b", 0.0005, 0.3363, 0.127]], "relaxed_in": "r²SCAN", "starting_structure": "a calculated one, made by putting other elements into a structure from the Materials Project or the Crystallography Open Database and relaxing it with the learned potential PET-OMat"}, "values": {"host_band_gap_eV": 2.58, "stable_charges": [0, -1], "further_charges_may_be_stable": true, "transition_levels": [{"charges": "0/-1", "above_valence_band_eV": null, "below_conduction_band_eV": null}]}, "ground_state": {"method": "r²SCAN", "program": "our DFT code", "energy_above_hull_meV_per_atom": 22, "magnetic_order": "none"}, "notes_on_the_results": {"notes": ["VASP then ran HSE06 on two of the defect's structures and on the perfect cell, with the atoms held. Those are the states that were stable in r²SCAN or might become so, and the hybrid hasn't tested any other charge. The valence-band top is the perfect cell's highest level, moved by r²SCAN's step from its k-point to the true top, and the gap of 2.6 eV is HSE06's by our DFT code.", "As the Fermi level rises through the gap, the defect's charge goes from 0 to −1. (0/−1) isn't settled: at a charge of 0, the study in r²SCAN, with self-interaction taken out, traps its hole, and the hybrid binds it less than that study does, and by under 0.6 eV if at all, on a structure from that study. It isn't known whether the defect can turn positive.", "Counting from the valence-band top, the study from r²SCAN's energies, in the same gap, has (0/−1) at 0.56 eV. That study's energy at a charge of 0 isn't plain r²SCAN's, whose self-interaction tends to spread a carrier. The trapped hole's energy is taken from its orbital, as calculated in the same structure without that carrier.", "At a charge of −1, it has 4 Se at 2.55 Å, where Ga had 4 Se at 2.42 Å.", "With self-interaction taken out, the study in r²SCAN traps a hole 0.56 eV from the valence-band top, at a charge of 0. Methods can differ by half an eV or more on such a carrier, even on one structure.", "These further numbers aren't settled. A state at a charge of 0 isn't counted, since a carrier is bound less than in r²SCAN with its self-interaction taken out. If it is counted, then by HSE06's own states, at 0 and −1, (0/−1) lies 0.23 eV above the valence-band top.", "No starting structure put a second hole into the first one's distortion, so a state with two may lie lower than any here, which would deepen its level or add one.", "HSE06 often makes so wide a gap too narrow, by a few tenths of an eV or, in the widest, by over 2 eV, so levels may lie further from one edge or both than is given, and one just inside the true gap may be missed."]}, "run_times": {"this_property": ["Our DFT code, r²SCAN single point (11 atoms, 50 k-points): 6 s on 4 vCPUs (AMD EPYC).", "Our DFT code, HSE06 single point with band energies (11 atoms, 50 k-points, bands at 2 k-points): 2.1 min on 16 vCPUs (Intel Xeon).", "Our DFT code, r²SCAN single point with band energies (11 atoms, 81 k-points, bands at 4 k-points): 8 s on 4 vCPUs (AMD EPYC).", "Our DFT code, r²SCAN DFPT Γ-point phonons, permittivity and Born charges with their ground state (11 atoms, 4×4×4 k-mesh, further k-points of its own for the field's response): 84 s on 16 vCPUs (AMD EPYC).", "pydefect, finite-size charge corrections, 13 runs: 2 to 4 s each on 4 vCPUs, summing to 32 s.", "Its runs, timed or not, include those on the perfect crystal, and the semilocal search for the defect's structures."]}}